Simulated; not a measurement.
{"material": "amorphous Ga₇₈Sn₂₂ oxide", "family": "amorphous oxide semiconductors", "design": {"base": "Ga", "second": "Sn", "second_percent": 22, "third": null, "third_percent": 0, "fourth": null, "fourth_percent": 0}, "nominal_atomic_percent": {"Ga": 29.89, "O": 61.69, "Sn": 8.43}, "method": "One cell of this glass, which learned potentials quenched from the melt and DFT then relaxed. One cell's values scatter about the glass's. Springs kept the hot anions from pairing. So fast a quench leaves more disorder than a real glass has, and the composition may really crystallise or unmix. VASP then calculated the cells in r²SCAN+rVV10 at one k-point, without spin. A cell counts as relaxed if no force is over 0.15 eV/Å. A learned potential proposes how the ions follow a strain or a field, and directions in which it slides are pinned. That can leave one cell's modulus a fifth too high. The moduli are Voigt's averages, an upper bound. Neighbours are counted within 1.32 times the cation's usual distance to its three nearest anions, and their means are over the cations. The mean bond length averages each kind of bond's median. The formation energy is from the elements' crystals and molecules, whose runs had their own cutoff and k-meshes, with no correction. The electrons' responses are plain r²SCAN's. The spectrum is of independent electrons on a finer mesh, with the empty bands raised by HSE06's shift. Tauc's line is fitted where α is 30,000 to 200,000 per cm, and no gap is given where it ends well below the cells' lowest transitions. The index is at 633 nm, from ε∞ in a finite field, with that spectrum's dispersion.", "check_against_measurements": {"summary": "Against measurements on dense films and bulk glasses of oxides and oxynitrides, this method's mean error, and its root-mean-square error in a change, were: density 1% low and 5% (45 cases); Young's modulus 18% low and 21% (29 cases); index 1% high and 3% (34 cases); dielectric constant κ 3% low and 37% (76 cases); Tauc gap 13% low and 23% (31 cases, and 1 with no value). Over amorphous materials of all sorts, they were 1% high and 2% for 50 bond lengths, and 1% high and 13% for 53 coordination numbers. No formation energy or thermal conductivity was compared.", "properties": {"density": {"bar": "met", "least_change_taken_as_resolved": "12%"}, "Young's modulus": {"bar": "missed, with an error in a change of 21% (23% among films), against a bar of 11% and 64% for predicting no change", "least_change_taken_as_resolved": "26%"}, "refractive index": {"bar": "missed, with an error in a change of 4.1% among films, against a bar of 3.5% and 19% for predicting no change", "least_change_taken_as_resolved": "7%"}, "dielectric constant κ": {"bar": "missed, with an error in a change of 37% (45% among films), against a bar of 15% and 90% for predicting no change", "least_change_taken_as_resolved": "57%"}, "mean bond length": {"bar": "missed, with an error in a change of 2.7% among films, against a bar of 2% and 22% for predicting no change", "least_change_taken_as_resolved": "4%"}, "mean coordination number": {"bar": "missed, with an error in a change of 13% (15% among films), against a bar of 10% and 69% for predicting no change", "least_change_taken_as_resolved": "17%"}}}, "atoms_in_the_cell": {"Ga": 30, "O": 61, "Sn": 8}, "density_g_per_cm3": 5.6, "youngs_modulus_gpa": 132.801, "mean_coordination": 4.921, "mean_bond_length_angstrom": 1.943, "formation_energy_ev_per_atom": -1.92, "bulk_modulus_gpa": 115.387, "shear_modulus_gpa": 50.758, "failures": [], "structure_from_the_learned_potential": {"cubic_cell_side_angstrom": 10.613, "positions_angstrom": {"Ga": [[4.341, 3.332, 9.155], [6.453, 8.568, 4.17], [6.075, 2.864, 1.951], [2.175, 6.215, 9.335], [1.203, 6.493, 1.426], [7.703, 4.15, 10.054], [8.444, 1.226, 8.539], [2.211, 1.37, 0.349], [1.784, 1.358, 7.893], [6.564, 0.813, 4.469], [5.165, 5.945, 10.049], [0.854, 5.242, 4.22], [8.796, 1.464, 0.87], [6.776, 8.702, 8.696], [10.13, 2.453, 5.921], [9.49, 7.92, 3.23], [3.865, 7.702, 1.658], [1.284, 10.178, 5.273], [1.796, 9.518, 2.504], [4.902, 0.002, 1.82], [5.344, 0.544, 9.322], [9.806, 0.53, 3.329], [7.353, 9.359, 1.24], [0.238, 10.007, 10.127], [0.263, 7.944, 7.547], [3.318, 1.71, 3.691], [7.407, 3.653, 4.711], [3.422, 7.32, 4.591], [0.758, 3.197, 1.757], [5.554, 6.112, 7.034]], "O": [[3.07, 2.678, 7.654], [7.129, 2.378, 3.363], [5.428, 4.538, 1.888], [4.774, 9.546, 8.503], [4.703, 0.927, 4.92], [8.977, 1.015, 6.843], [8.726, 10.467, 1.764], [2.414, 8.598, 5.452], [1.047, 10.488, 1.108], [7.065, 0.016, 8.661], [8.379, 0.207, 4.425], [6.459, 9.748, 5.626], [2.239, 2.2, 2.091], [3.926, 1.733, 10.218], [2.47, 5.801, 4.972], [0.903, 3.788, 5.319], [9.909, 2.146, 2.215], [1.519, 4.96, 8.047], [1.682, 0.361, 9.393], [6.706, 2.383, 5.83], [2.429, 0.094, 6.755], [9.491, 0.624, 9.968], [2.112, 7.703, 8.119], [0.913, 2.939, 10.512], [0.074, 9.39, 3.496], [8.958, 5.379, 9.075], [7.105, 5.404, 6.524], [10.275, 6.405, 6.851], [3.479, 3.115, 4.955], [8.109, 8.313, 7.503], [0.26, 1.156, 4.809], [5.966, 4.358, 9.6], [1.049, 4.897, 2.397], [7.62, 7.867, 2.466], [4.485, 4.572, 6.974], [0.538, 5.75, 10.323], [4.984, 7.468, 3.484], [5.48, 2.087, 8.244], [5.41, 7.044, 0.892], [5.718, 7.031, 8.657], [4.569, 7.452, 6.192], [3.519, 9.51, 1.528], [2.421, 0.061, 3.793], [9.051, 3.903, 5.461], [7.337, 2.562, 0.586], [8.787, 2.964, 9.103], [5.987, 10.396, 0.371], [10.048, 6.352, 4.096], [10.543, 9.369, 6.42], [3.591, 5.018, 9.697], [6.22, 10.007, 2.957], [0.367, 2.507, 7.626], [8.031, 5.51, 0.804], [10.223, 7.497, 1.491], [8.282, 8.016, 4.831], [7.737, 8.293, 10.339], [2.288, 7.595, 2.822], [4.685, 1.704, 2.326], [7.382, 5.372, 3.966], [2.618, 7.094, 0.365], [10.422, 8.373, 9.371]], "Sn": [[8.723, 6.108, 5.692], [8.493, 9.74, 6.157], [4.813, 2.364, 6.346], [3.459, 8.914, 7.168], [6.666, 6.029, 2.234], [9.257, 6.912, 10.364], [2.521, 4.315, 6.386], [10.581, 4.036, 9.002]]}}, "structure_relaxed_by_dft": {"cubic_cell_side_angstrom": 10.601, "positions_angstrom": {"Ga": [[4.334, 3.32, 9.162], [6.439, 8.557, 4.183], [6.068, 2.875, 1.948], [2.172, 6.215, 9.32], [1.206, 6.489, 1.427], [7.696, 4.153, 10.031], [8.435, 1.227, 8.519], [2.201, 1.361, 0.354], [1.78, 1.35, 7.889], [6.561, 0.817, 4.467], [5.151, 5.935, 10.048], [0.846, 5.237, 4.225], [8.788, 1.471, 0.855], [6.769, 8.679, 8.683], [10.115, 2.451, 5.912], [9.472, 7.917, 3.224], [3.865, 7.706, 1.648], [1.276, 10.161, 5.259], [1.788, 9.504, 2.501], [4.89, 0.018, 1.819], [5.34, 0.539, 9.318], [9.796, 0.535, 3.316], [7.345, 9.353, 1.247], [0.239, 9.981, 10.117], [0.279, 7.927, 7.523], [3.306, 1.708, 3.69], [7.383, 3.667, 4.724], [3.414, 7.307, 4.576], [0.756, 3.198, 1.759], [5.547, 6.1, 7.028]], "O": [[3.066, 2.677, 7.662], [7.126, 2.383, 3.366], [5.412, 4.554, 1.875], [4.763, 9.532, 8.494], [4.694, 0.909, 4.924], [8.968, 1.022, 6.819], [8.726, 10.458, 1.761], [2.394, 8.574, 5.449], [1.022, 10.482, 1.119], [7.062, 0.002, 8.633], [8.369, 0.186, 4.416], [6.441, 9.736, 5.65], [2.229, 2.186, 2.098], [3.927, 1.72, 10.219], [2.471, 5.786, 4.971], [0.907, 3.771, 5.316], [9.883, 2.164, 2.214], [1.52, 4.955, 8.033], [1.69, 0.339, 9.382], [6.69, 2.38, 5.838], [2.441, 0.101, 6.737], [9.481, 0.614, 9.944], [2.128, 7.696, 8.099], [0.914, 2.934, 10.496], [0.08, 9.374, 3.506], [8.942, 5.383, 9.045], [7.099, 5.381, 6.519], [10.289, 6.382, 6.82], [3.48, 3.108, 4.959], [8.115, 8.276, 7.494], [0.269, 1.162, 4.791], [5.957, 4.352, 9.577], [1.061, 4.895, 2.398], [7.623, 7.861, 2.46], [4.481, 4.566, 6.968], [0.533, 5.735, 10.313], [4.984, 7.455, 3.468], [5.481, 2.078, 8.238], [5.419, 7.055, 0.885], [5.706, 7.025, 8.65], [4.579, 7.453, 6.168], [3.504, 9.514, 1.513], [2.432, 0.047, 3.793], [9.039, 3.91, 5.464], [7.316, 2.558, 0.575], [8.788, 2.96, 9.099], [5.985, 10.389, 0.372], [10.021, 6.339, 4.08], [10.527, 9.369, 6.42], [3.575, 5.003, 9.702], [6.209, 9.992, 2.955], [0.364, 2.504, 7.624], [8.025, 5.508, 0.806], [10.216, 7.505, 1.48], [8.265, 8.006, 4.835], [7.735, 8.287, 10.325], [2.287, 7.583, 2.822], [4.679, 1.722, 2.336], [7.355, 5.379, 3.963], [2.618, 7.102, 0.355], [10.419, 8.348, 9.35]], "Sn": [[8.712, 6.107, 5.692], [8.475, 9.727, 6.162], [4.798, 2.341, 6.351], [3.465, 8.915, 7.143], [6.657, 6.037, 2.233], [9.246, 6.908, 10.345], [2.524, 4.308, 6.381], [10.576, 4.035, 8.988]]}}, "run_times": ["melt and quench on the learned potential PET-MAD-S 1.6 (with VASP's single points, to correct its pressure), 6 runs (99 to 102 atoms): 1,742 to 4,107 s each on 16 vCPUs (AMD EPYC, Intel Xeon).", "r²SCAN+rVV10 relaxation in VASP, 6 runs (99 to 102 atoms): 657 to 1,339 s each on 16 vCPUs (AMD EPYC, Intel Xeon).", "r²SCAN response to a field in VASP, 4 runs (99 to 102 atoms): 1,254 to 4,072 s each on 16 vCPUs (AMD EPYC, Intel Xeon).", "r²SCAN+rVV10 force constants in VASP, 4 runs (99 to 102 atoms): 1,275 to 2,146 s each on 16 vCPUs (AMD EPYC, Intel Xeon).", "r²SCAN+rVV10 elastic constants in VASP, 6 runs (99 to 102 atoms): 1,861 to 4,607 s each on 16 vCPUs (AMD EPYC, Intel Xeon).", "HSE06 levels in VASP, 4 runs (99 to 102 atoms): 264 to 393 s each on 16 vCPUs (AMD EPYC).", "r²SCAN optical spectrum in VASP, 4 runs (99 to 102 atoms): 1,389 to 3,119 s each on 16 vCPUs (AMD EPYC, Intel Xeon)."]}